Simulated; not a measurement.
{"series": "X–H → bare X + H on a nearby anion (X is the site's own atom), at the dangling bond that H113 leaves in a stack of SiO₂ on Si(001) (model 3), and in stacks of the same bonding, by the channel's share of Ge", "what_changes": "the channel's share of Ge", "about": "These values are gathered from the members' own records, and the series may have further members that aren't given here. A pair of members is compared in the methods that have both. The methods disagree on it if two put it in opposite orders, each by more than any stated margin, and it's otherwise too close to tell if one is within that margin. Signs are counted likewise. A percentage is null where the mean size is within the margin. Agreement between methods doesn't show that they're right.", "quantities": [{"quantity": "the barrier from the start, in eV", "methods_and_checks": [{"for": ["25%: a dangling bond on Si, backed by three O, with Si₀.₇₅Ge₀.₂₅"], "about": "Plane-wave PAW DFT, with waves that fade out about a cutoff of 510 eV and end at 561, the one k-point (¼, ¼, ¼) and 0.01 eV of Gaussian smearing. A learned potential proposed each route, and r²SCAN and HSE06 each relaxed its ends and its elastic band, unless a member's note says otherwise. The other hybrids are single points on HSE06's path, and the other functionals on r²SCAN's. Each member has its own lowest route, so the partner atoms can differ, as well as what the series changes. A route has a start and an end. Each is this route's own local minimum, with the reactants or the products side by side, and their lowest form can lie well under it. Against 10 measured activation energies of H₂'s reaction with dangling bonds and of the H's loss, with zero-point terms, HSE06 was 0.35 eV off on average (16% of their size). That missed our marks, but beat predicting no change between like cases. The others' mean misses were: HISS 0.36 eV (17%), r²SCAN 0.39 eV (18%). At the Si and Ge of a channel, its barriers counted from H₂ in the gas were on average 0.33 eV too low (21%), and its energies to free an H atom 0.48 eV too high (18%). Some of the measured barriers count from H₂ dissolved in the oxide, which could move that first error by 0.1 eV (6%) either way. Those are all in Si, SiGe, SiC or SiO₂, and no other material's, passivant's or step's energy was checked. On SiO₂ on strained Si₀.₇₅Ge₀.₂₅(001): The disorder of so small a cell leaves a built-in field of about 0.5 V/nm in the film, in HSE06, which shifts its levels with depth. The alloy's order has two planes of pure Si and two of half Ge in turn, which a trend with depth will follow. The three planes beside interface 2 have no Ge."}, {"for": ["50%: a dangling bond on Si, backed by three O, with Si₀.₅Ge₀.₅"], "about": "Plane-wave PAW DFT, with waves that fade out about a cutoff of 510 eV and end at 561, the one k-point (¼, ¼, ¼) and 0.01 eV of Gaussian smearing. A learned potential proposed each route, and r²SCAN and HSE06 each relaxed its ends and its elastic band, unless a member's note says otherwise. The other hybrids are single points on HSE06's path, and the other functionals on r²SCAN's. Each member has its own lowest route, so the partner atoms can differ, as well as what the series changes. A route has a start and an end. Each is this route's own local minimum, with the reactants or the products side by side, and their lowest form can lie well under it. Against 10 measured activation energies of H₂'s reaction with dangling bonds and of the H's loss, with zero-point terms, HSE06 was 0.35 eV off on average (16% of their size). That missed our marks, but beat predicting no change between like cases. The others' mean misses were: HISS 0.36 eV (17%), r²SCAN 0.39 eV (18%). At the Si and Ge of a channel, its barriers counted from H₂ in the gas were on average 0.33 eV too low (21%), and its energies to free an H atom 0.48 eV too high (18%). Some of the measured barriers count from H₂ dissolved in the oxide, which could move that first error by 0.1 eV (6%) either way. Those are all in Si, SiGe, SiC or SiO₂, and no other material's, passivant's or step's energy was checked. On SiO₂ on strained Si₀.₅Ge₀.₅(001): The disorder of so small a cell leaves a built-in field of about 0.5 V/nm in the film, in HSE06, which shifts its levels with depth."}], "members": [{"member": "25%: a dangling bond on Si, backed by three O, with Si₀.₇₅Ge₀.₂₅", "HSE06": 3.75, "HISS": 4.07, "r²SCAN": 3.72, "RPBE": 3.47}, {"member": "50%: a dangling bond on Si, backed by three O, with Si₀.₅Ge₀.₅", "HSE06": 3.75, "HISS": 4.07, "r²SCAN": 3.71, "RPBE": 3.46}], "agreement": {"margin": 0.05, "all methods": {"on_each_member's_sign": {"agree": 2, "disagree": 0}, "on_each_pair's_order": {"agree": 0, "disagree": 0, "too_close_to_tell": 1}}, "HISS against HSE06": {"on_each_member's_sign": {"agree": 2, "disagree": 0}, "on_each_pair's_order": {"agree": 0, "disagree": 0, "too_close_to_tell": 1}, "mean_difference": 0.32, "mean_absolute_difference_as_percent_of_the_mean_size": 8.5, "mean_absolute_difference_in_changes_between_members_as_percent_of_their_mean_size": null}, "r²SCAN against HSE06": {"on_each_member's_sign": {"agree": 2, "disagree": 0}, "on_each_pair's_order": {"agree": 0, "disagree": 0, "too_close_to_tell": 1}, "mean_difference": -0.035, "mean_absolute_difference_as_percent_of_the_mean_size": 0.9, "mean_absolute_difference_in_changes_between_members_as_percent_of_their_mean_size": null}, "RPBE against HSE06": {"on_each_member's_sign": {"agree": 2, "disagree": 0}, "on_each_pair's_order": {"agree": 0, "disagree": 0, "too_close_to_tell": 1}, "mean_difference": -0.285, "mean_absolute_difference_as_percent_of_the_mean_size": 7.6, "mean_absolute_difference_in_changes_between_members_as_percent_of_their_mean_size": null}}}, {"quantity": "the reverse barrier, in eV", "methods_and_checks": [{"for": ["25%: a dangling bond on Si, backed by three O, with Si₀.₇₅Ge₀.₂₅"], "about": "Plane-wave PAW DFT, with waves that fade out about a cutoff of 510 eV and end at 561, the one k-point (¼, ¼, ¼) and 0.01 eV of Gaussian smearing. A learned potential proposed each route, and r²SCAN and HSE06 each relaxed its ends and its elastic band, unless a member's note says otherwise. The other hybrids are single points on HSE06's path, and the other functionals on r²SCAN's. Each member has its own lowest route, so the partner atoms can differ, as well as what the series changes. A route has a start and an end. Each is this route's own local minimum, with the reactants or the products side by side, and their lowest form can lie well under it. Against 10 measured activation energies of H₂'s reaction with dangling bonds and of the H's loss, with zero-point terms, HSE06 was 0.35 eV off on average (16% of their size). That missed our marks, but beat predicting no change between like cases. The others' mean misses were: HISS 0.36 eV (17%), r²SCAN 0.39 eV (18%). At the Si and Ge of a channel, its barriers counted from H₂ in the gas were on average 0.33 eV too low (21%), and its energies to free an H atom 0.48 eV too high (18%). Some of the measured barriers count from H₂ dissolved in the oxide, which could move that first error by 0.1 eV (6%) either way. Those are all in Si, SiGe, SiC or SiO₂, and no other material's, passivant's or step's energy was checked. On SiO₂ on strained Si₀.₇₅Ge₀.₂₅(001): The disorder of so small a cell leaves a built-in field of about 0.5 V/nm in the film, in HSE06, which shifts its levels with depth. The alloy's order has two planes of pure Si and two of half Ge in turn, which a trend with depth will follow. The three planes beside interface 2 have no Ge."}, {"for": ["50%: a dangling bond on Si, backed by three O, with Si₀.₅Ge₀.₅"], "about": "Plane-wave PAW DFT, with waves that fade out about a cutoff of 510 eV and end at 561, the one k-point (¼, ¼, ¼) and 0.01 eV of Gaussian smearing. A learned potential proposed each route, and r²SCAN and HSE06 each relaxed its ends and its elastic band, unless a member's note says otherwise. The other hybrids are single points on HSE06's path, and the other functionals on r²SCAN's. Each member has its own lowest route, so the partner atoms can differ, as well as what the series changes. A route has a start and an end. Each is this route's own local minimum, with the reactants or the products side by side, and their lowest form can lie well under it. Against 10 measured activation energies of H₂'s reaction with dangling bonds and of the H's loss, with zero-point terms, HSE06 was 0.35 eV off on average (16% of their size). That missed our marks, but beat predicting no change between like cases. The others' mean misses were: HISS 0.36 eV (17%), r²SCAN 0.39 eV (18%). At the Si and Ge of a channel, its barriers counted from H₂ in the gas were on average 0.33 eV too low (21%), and its energies to free an H atom 0.48 eV too high (18%). Some of the measured barriers count from H₂ dissolved in the oxide, which could move that first error by 0.1 eV (6%) either way. Those are all in Si, SiGe, SiC or SiO₂, and no other material's, passivant's or step's energy was checked. On SiO₂ on strained Si₀.₅Ge₀.₅(001): The disorder of so small a cell leaves a built-in field of about 0.5 V/nm in the film, in HSE06, which shifts its levels with depth."}], "members": [{"member": "25%: a dangling bond on Si, backed by three O, with Si₀.₇₅Ge₀.₂₅", "HSE06": 1.29, "HISS": 1.38, "r²SCAN": 1.15, "RPBE": 1.18}, {"member": "50%: a dangling bond on Si, backed by three O, with Si₀.₅Ge₀.₅", "HSE06": 1.29, "HISS": 1.38, "r²SCAN": 1.14, "RPBE": 1.18}], "agreement": {"margin": 0.05, "all methods": {"on_each_member's_sign": {"agree": 2, "disagree": 0}, "on_each_pair's_order": {"agree": 0, "disagree": 0, "too_close_to_tell": 1}}, "HISS against HSE06": {"on_each_member's_sign": {"agree": 2, "disagree": 0}, "on_each_pair's_order": {"agree": 0, "disagree": 0, "too_close_to_tell": 1}, "mean_difference": 0.09, "mean_absolute_difference_as_percent_of_the_mean_size": 7.0, "mean_absolute_difference_in_changes_between_members_as_percent_of_their_mean_size": null}, "r²SCAN against HSE06": {"on_each_member's_sign": {"agree": 2, "disagree": 0}, "on_each_pair's_order": {"agree": 0, "disagree": 0, "too_close_to_tell": 1}, "mean_difference": -0.145, "mean_absolute_difference_as_percent_of_the_mean_size": 11.2, "mean_absolute_difference_in_changes_between_members_as_percent_of_their_mean_size": null}, "RPBE against HSE06": {"on_each_member's_sign": {"agree": 2, "disagree": 0}, "on_each_pair's_order": {"agree": 0, "disagree": 0, "too_close_to_tell": 1}, "mean_difference": -0.11, "mean_absolute_difference_as_percent_of_the_mean_size": 8.5, "mean_absolute_difference_in_changes_between_members_as_percent_of_their_mean_size": null}}}, {"quantity": "the reaction energy, in eV", "methods_and_checks": [{"for": ["25%: a dangling bond on Si, backed by three O, with Si₀.₇₅Ge₀.₂₅"], "about": "Plane-wave PAW DFT, with waves that fade out about a cutoff of 510 eV and end at 561, the one k-point (¼, ¼, ¼) and 0.01 eV of Gaussian smearing. A learned potential proposed each route, and r²SCAN and HSE06 each relaxed its ends and its elastic band, unless a member's note says otherwise. The other hybrids are single points on HSE06's path, and the other functionals on r²SCAN's. Each member has its own lowest route, so the partner atoms can differ, as well as what the series changes. A route has a start and an end. Each is this route's own local minimum, with the reactants or the products side by side, and their lowest form can lie well under it. Against 10 measured activation energies of H₂'s reaction with dangling bonds and of the H's loss, with zero-point terms, HSE06 was 0.35 eV off on average (16% of their size). That missed our marks, but beat predicting no change between like cases. The others' mean misses were: HISS 0.36 eV (17%), r²SCAN 0.39 eV (18%). At the Si and Ge of a channel, its barriers counted from H₂ in the gas were on average 0.33 eV too low (21%), and its energies to free an H atom 0.48 eV too high (18%). Some of the measured barriers count from H₂ dissolved in the oxide, which could move that first error by 0.1 eV (6%) either way. Those are all in Si, SiGe, SiC or SiO₂, and no other material's, passivant's or step's energy was checked. On SiO₂ on strained Si₀.₇₅Ge₀.₂₅(001): The disorder of so small a cell leaves a built-in field of about 0.5 V/nm in the film, in HSE06, which shifts its levels with depth. The alloy's order has two planes of pure Si and two of half Ge in turn, which a trend with depth will follow. The three planes beside interface 2 have no Ge."}, {"for": ["50%: a dangling bond on Si, backed by three O, with Si₀.₅Ge₀.₅"], "about": "Plane-wave PAW DFT, with waves that fade out about a cutoff of 510 eV and end at 561, the one k-point (¼, ¼, ¼) and 0.01 eV of Gaussian smearing. A learned potential proposed each route, and r²SCAN and HSE06 each relaxed its ends and its elastic band, unless a member's note says otherwise. The other hybrids are single points on HSE06's path, and the other functionals on r²SCAN's. Each member has its own lowest route, so the partner atoms can differ, as well as what the series changes. A route has a start and an end. Each is this route's own local minimum, with the reactants or the products side by side, and their lowest form can lie well under it. Against 10 measured activation energies of H₂'s reaction with dangling bonds and of the H's loss, with zero-point terms, HSE06 was 0.35 eV off on average (16% of their size). That missed our marks, but beat predicting no change between like cases. The others' mean misses were: HISS 0.36 eV (17%), r²SCAN 0.39 eV (18%). At the Si and Ge of a channel, its barriers counted from H₂ in the gas were on average 0.33 eV too low (21%), and its energies to free an H atom 0.48 eV too high (18%). Some of the measured barriers count from H₂ dissolved in the oxide, which could move that first error by 0.1 eV (6%) either way. Those are all in Si, SiGe, SiC or SiO₂, and no other material's, passivant's or step's energy was checked. On SiO₂ on strained Si₀.₅Ge₀.₅(001): The disorder of so small a cell leaves a built-in field of about 0.5 V/nm in the film, in HSE06, which shifts its levels with depth."}], "members": [{"member": "25%: a dangling bond on Si, backed by three O, with Si₀.₇₅Ge₀.₂₅", "HSE06": 2.46, "HISS": 2.69, "r²SCAN": 2.57, "RPBE": 2.29}, {"member": "50%: a dangling bond on Si, backed by three O, with Si₀.₅Ge₀.₅", "HSE06": 2.46, "HISS": 2.69, "r²SCAN": 2.57, "RPBE": 2.29}], "agreement": {"margin": 0.05, "all methods": {"on_each_member's_sign": {"agree": 2, "disagree": 0}, "on_each_pair's_order": {"agree": 0, "disagree": 0, "too_close_to_tell": 1}}, "HISS against HSE06": {"on_each_member's_sign": {"agree": 2, "disagree": 0}, "on_each_pair's_order": {"agree": 0, "disagree": 0, "too_close_to_tell": 1}, "mean_difference": 0.23, "mean_absolute_difference_as_percent_of_the_mean_size": 9.3, "mean_absolute_difference_in_changes_between_members_as_percent_of_their_mean_size": null}, "r²SCAN against HSE06": {"on_each_member's_sign": {"agree": 2, "disagree": 0}, "on_each_pair's_order": {"agree": 0, "disagree": 0, "too_close_to_tell": 1}, "mean_difference": 0.11, "mean_absolute_difference_as_percent_of_the_mean_size": 4.5, "mean_absolute_difference_in_changes_between_members_as_percent_of_their_mean_size": null}, "RPBE against HSE06": {"on_each_member's_sign": {"agree": 2, "disagree": 0}, "on_each_pair's_order": {"agree": 0, "disagree": 0, "too_close_to_tell": 1}, "mean_difference": -0.17, "mean_absolute_difference_as_percent_of_the_mean_size": 6.9, "mean_absolute_difference_in_changes_between_members_as_percent_of_their_mean_size": null}}}, {"quantity": "the top's height over the separated reactants, with the site neutral, any molecule in the gas and any carrier at the band edge of the material that each member names, in eV", "methods_and_checks": [{"for": ["25%: a dangling bond on Si, backed by three O, with Si₀.₇₅Ge₀.₂₅"], "about": "Plane-wave PAW DFT, with waves that fade out about a cutoff of 510 eV and end at 561, the one k-point (¼, ¼, ¼) and 0.01 eV of Gaussian smearing. A learned potential proposed each route, and r²SCAN and HSE06 each relaxed its ends and its elastic band, unless a member's note says otherwise. The other hybrids are single points on HSE06's path, and the other functionals on r²SCAN's. Each member has its own lowest route, so the partner atoms can differ, as well as what the series changes. A route has a start and an end. Each is this route's own local minimum, with the reactants or the products side by side, and their lowest form can lie well under it. Against 10 measured activation energies of H₂'s reaction with dangling bonds and of the H's loss, with zero-point terms, HSE06 was 0.35 eV off on average (16% of their size). That missed our marks, but beat predicting no change between like cases. The others' mean misses were: HISS 0.36 eV (17%), r²SCAN 0.39 eV (18%). At the Si and Ge of a channel, its barriers counted from H₂ in the gas were on average 0.33 eV too low (21%), and its energies to free an H atom 0.48 eV too high (18%). Some of the measured barriers count from H₂ dissolved in the oxide, which could move that first error by 0.1 eV (6%) either way. Those are all in Si, SiGe, SiC or SiO₂, and no other material's, passivant's or step's energy was checked. On SiO₂ on strained Si₀.₇₅Ge₀.₂₅(001): The disorder of so small a cell leaves a built-in field of about 0.5 V/nm in the film, in HSE06, which shifts its levels with depth. The alloy's order has two planes of pure Si and two of half Ge in turn, which a trend with depth will follow. The three planes beside interface 2 have no Ge."}, {"for": ["50%: a dangling bond on Si, backed by three O, with Si₀.₅Ge₀.₅"], "about": "Plane-wave PAW DFT, with waves that fade out about a cutoff of 510 eV and end at 561, the one k-point (¼, ¼, ¼) and 0.01 eV of Gaussian smearing. A learned potential proposed each route, and r²SCAN and HSE06 each relaxed its ends and its elastic band, unless a member's note says otherwise. The other hybrids are single points on HSE06's path, and the other functionals on r²SCAN's. Each member has its own lowest route, so the partner atoms can differ, as well as what the series changes. A route has a start and an end. Each is this route's own local minimum, with the reactants or the products side by side, and their lowest form can lie well under it. Against 10 measured activation energies of H₂'s reaction with dangling bonds and of the H's loss, with zero-point terms, HSE06 was 0.35 eV off on average (16% of their size). That missed our marks, but beat predicting no change between like cases. The others' mean misses were: HISS 0.36 eV (17%), r²SCAN 0.39 eV (18%). At the Si and Ge of a channel, its barriers counted from H₂ in the gas were on average 0.33 eV too low (21%), and its energies to free an H atom 0.48 eV too high (18%). Some of the measured barriers count from H₂ dissolved in the oxide, which could move that first error by 0.1 eV (6%) either way. Those are all in Si, SiGe, SiC or SiO₂, and no other material's, passivant's or step's energy was checked. On SiO₂ on strained Si₀.₅Ge₀.₅(001): The disorder of so small a cell leaves a built-in field of about 0.5 V/nm in the film, in HSE06, which shifts its levels with depth."}], "members": [{"member": "25%: a dangling bond on Si, backed by three O, with Si₀.₇₅Ge₀.₂₅", "HSE06": 3.75, "HISS": 4.07, "r²SCAN": 3.72, "RPBE": 3.47}, {"member": "50%: a dangling bond on Si, backed by three O, with Si₀.₅Ge₀.₅", "HSE06": 3.75, "HISS": 4.07, "r²SCAN": 3.71, "RPBE": 3.46}], "agreement": {"margin": 0.05, "all methods": {"on_each_member's_sign": {"agree": 2, "disagree": 0}, "on_each_pair's_order": {"agree": 0, "disagree": 0, "too_close_to_tell": 1}}, "HISS against HSE06": {"on_each_member's_sign": {"agree": 2, "disagree": 0}, "on_each_pair's_order": {"agree": 0, "disagree": 0, "too_close_to_tell": 1}, "mean_difference": 0.32, "mean_absolute_difference_as_percent_of_the_mean_size": 8.5, "mean_absolute_difference_in_changes_between_members_as_percent_of_their_mean_size": null}, "r²SCAN against HSE06": {"on_each_member's_sign": {"agree": 2, "disagree": 0}, "on_each_pair's_order": {"agree": 0, "disagree": 0, "too_close_to_tell": 1}, "mean_difference": -0.035, "mean_absolute_difference_as_percent_of_the_mean_size": 0.9, "mean_absolute_difference_in_changes_between_members_as_percent_of_their_mean_size": null}, "RPBE against HSE06": {"on_each_member's_sign": {"agree": 2, "disagree": 0}, "on_each_pair's_order": {"agree": 0, "disagree": 0, "too_close_to_tell": 1}, "mean_difference": -0.285, "mean_absolute_difference_as_percent_of_the_mean_size": 7.6, "mean_absolute_difference_in_changes_between_members_as_percent_of_their_mean_size": null}}}]}